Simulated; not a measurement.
{"formula": "Ni4B3", "space_group": "Pnma", "property": "relaxed structure and ground state", "method": {"name": "vdW-DF3-opt2", "program": "VASP 6.6.1", "in_general": "The crystal is relaxed with density functional theory in VASP, a plane-wave PAW code, using vdW-DF3-opt2, a nonlocal van der Waals functional, with spin. DFT starts from a learned potential's guess (PET-MAD or PET-OMat) where that lies near the starting structure, and from the starting structure too where the guess goes far. A few collinear magnetic orders are tried wherever a moment survives, and the relaxation keeps the starting symmetry unless such an order lowers it. All this is at 0 K, for perfectly ordered crystals, without zero-point energy, spin–orbit coupling or a Hubbard U. VASP gives the energies, forces and stresses, and our own optimiser moves the atoms and the cell, with the stress corrected for the finite cutoff."}, "structure": {"cell": {"a": 11.906, "b": 2.991, "c": 6.549}, "sites": [["Ni", "4c", 0.0506, 0.25, 0.2512], ["Ni", "4c", 0.1235, 0.25, 0.6716], ["Ni", "4c", 0.2997, 0.25, 0.8833], ["Ni", "4c", 0.3511, 0.25, 0.4941], ["B", "4c", 0.025, 0.25, 0.938], ["B", "4c", 0.2428, 0.25, 0.1861], ["B", "4c", 0.461, 0.25, 0.9785]], "relaxed_in": "vdW-DF3-opt2", "starting_structure": "a measured one from the Crystallography Open Database", "before_relaxation": {"space_group": "Pnma", "cell": {"a": 11.954, "b": 2.982, "c": 6.568}, "sites": [["Ni", "4c", 0.0503, 0.25, 0.249], ["Ni", "4c", 0.1244, 0.25, 0.6675], ["Ni", "4c", 0.2998, 0.25, 0.8788], ["Ni", "4c", 0.3516, 0.25, 0.4912], ["B", "4c", 0.0315, 0.25, 0.9328], ["B", "4c", 0.2435, 0.25, 0.1792], ["B", "4c", 0.4644, 0.25, 0.9815]]}}, "values": {"volume_Å3_per_atom": 8.33, "density_g_per_cm3": 7.61, "formation_energy_eV_per_atom": -0.281, "band_gap_eV": 0.0, "magnetic_order": "none"}, "measured": ["Measured at an unlisted temperature: a = 11.954 Å, b = 2.982 Å and c = 6.568 Å (Acta Chemica Scandinavica, 1967; COD 1510943). The relaxed volume is 0.4% smaller. In the measured cell, the relaxed fractional coordinates put every atom within 0.09 Å of its measured place. One B atom's 2 nearest B in the measured crystal lie at a mean of 1.89 Å, and in the relaxed one the same atoms lie at a mean of 1.80 Å. Either the calculation or the measurement may be at fault, since published coordinates are often much less sure than the cell."], "notes_on_the_results": {"notes": ["Relaxed Ni₄B₃: space group Pnma, 28 atoms in the primitive cell, 8.33 Å³ per atom, 7.61 g/cm³", "Neighbours: Ni1 has 7 B at 2.07 to 2.33 Å and 6 Ni (2 at 2.48, 2 at 2.54 and 2 at 2.60 Å). Ni2 has 6 B at 2.10 to 2.20 Å and 7 Ni at 2.51 to 2.61 Å. Ni3 has 4 B (1 at 2.02, 2 at 2.04 and 1 at 2.10 Å) and 8 Ni at 2.45 to 2.62 Å. Ni4 has 6 B at 2.12 to 2.39 Å and 7 Ni at 2.45 to 2.62 Å. B1 and B3 have 2 B at 1.78 to 1.80 Å (112 to 114° apart) and 7 Ni at 2.02 to 2.20 Å. B2 has 9 Ni at 2.04 to 2.39 Å.", "Formation energy: −0.281 eV per atom, from ferromagnetic fcc Ni (space group Fm-3m) and α-rhombohedral B (space group R-3m).", "Magnetism: no moments. No lower state came from starting with parallel or opposed spins.", "Band gap (vdW-DF3-opt2): none, so it is a metal. The density of states at the Fermi level, averaged over about 0.1 eV, is 0.41 per eV per atom."]}, "run_times": {"this_calculation": ["The learned potential PET-OMat, first guess at the structure, which DFT may not use (28 atoms): 8 s on 4 vCPUs (Intel Xeon).", "VASP, vdW-DF3-opt2 single point, 13 runs: from 2.7 min (28 atoms, 20 k-points, spin-polarised, light settings) to 36 min (56 atoms, 72 k-points, spin-polarised, light settings) on 32 vCPUs, summing to 1.7 h.", "The learned potential PET-OMat, finite-difference Hessian to precondition DFT's relaxation (28 atoms): 9 s on 4 vCPUs (Intel Xeon).", "VASP, vdW-DF3-opt2 relaxation (28 atoms, 96 k-points, 4 steps): 19 min on 32 vCPUs (AMD EPYC).", "VASP, vdW-DF3-opt2 single point with band energies (28 atoms, 198 k-points, bands at 128 k-points): 17 min on 32 vCPUs (AMD EPYC).", "Together these used 74 vCPU-hours."]}}